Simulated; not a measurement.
{"formula": "LaPdSbO6", "space_group": "P312", "property": "phonon spectrum", "method": {"name": "harmonic phonons by finite displacements in r²SCAN", "program": "The DFT code for the forces and phonopy 4.13 for the interpolation, with our own scripts for the force constants and sums", "known_error": "In our tests of r²SCAN on insulators without moments, the highest optical frequency at Γ, without any longitudinal shift, was typically 1.3% from the measured one (91 crystals) and the entropy at 298 K 1.2% (62), with nine in ten within about 6 and 4%, but one soft polar mode was 30% too low."}, "notes": ["The force constants are from frozen waves at 4 distinct wavevectors, on a superlattice that is at least 10 Å across.", "The LO–TO splitting is from Born charges and ε∞ found by perturbation theory with r²SCAN.", "The optical frequencies at Γ are without the shift of the longitudinal modes.", "The sums over the modes are given whether or not the crystal survives to each temperature, and leave out anharmonicity and thermal expansion.", "An instability between the calculated wavevectors could be missed, as could a weak one to a uniform strain.", "The Debye temperature is that of a Debye spectrum with the same mean frequency, and can lie far from the usual one, which rests on the sound waves.", "The dispersion's lines are in the reciprocal axes of the conventional cell, and run from Γ up to the wave that doubles the primitive cell. A point with * is interpolated, which is least sure for the lowest branches, and can make a real mode imaginary. At ζ = 0 the longitudinal modes have their shift for that direction.", "The values leave out spin–orbit coupling.", "The remaining notes are on the crystal's structure and ground state.", "In our tests on compounds of Rh, Ir, Pd, Pt or Au with oxygen or a halogen, the gap in r²SCAN was typically 30 to 50% narrower than HSE06's, which may itself be too wide."], "structure": {"cell": {"a": 5.232, "c": 5.237}, "sites": [["La", "1a", 0, 0, 0], ["Pd", "1d", "1/3", "2/3", 0.5], ["Sb", "1f", "2/3", "1/3", 0.5], ["O", "6l", 0.3673, 0.0014, 0.7107]], "relaxed_in": "r²SCAN", "starting_structure": "a calculated one, made by putting other elements into a structure from the Materials Project or the Crystallography Open Database and relaxing it with the learned potential PET-OMat"}, "values": {"has_imaginary_modes": false, "highest_frequency_cm-1": 686, "optical_frequencies_at_gamma_cm-1": [121, 121, 129, 190, 226, 226, 250, 292, 292, 322, 322, 329, 494, 494, 527, 527, 543, 556, 556, 572, 583, 628, 628, 675], "highest_longitudinal_frequency_at_gamma_cm-1": 683, "frequencies_at_zone_boundary_cm-1": {"L": [42, 88, 103, 116, 132, 151, 199, 210, 229, 241, 269, 270, 292, 335, 353, 500, 505, 512, 555, 556, 566, 571, 587, 589, 627, 650, 668], "M": [69, 75, 111, 111, 131, 134, 196, 222, 233, 256, 271, 281, 287, 323, 351, 492, 509, 510, 554, 562, 566, 568, 591, 613, 622, 650, 669], "A": [79, 79, 96, 96, 121, 184, 193, 203, 203, 284, 296, 296, 306, 330, 330, 495, 495, 534, 534, 546, 561, 561, 579, 618, 618, 671, 686]}, "dispersion_cm-1": {"(ζ, 0, 0)": {"ζ = 0": [0, 0, 0, 121, 129, 148, 190, 226, 229, 250, 292, 310, 322, 322, 329, 494, 513, 527, 543, 556, 556, 572, 583, 615, 628, 663, 675], "ζ = 1/4*": [39, 64, 106, 108, 128, 144, 173, 225, 228, 256, 290, 294, 301, 322, 342, 498, 509, 512, 545, 555, 566, 570, 589, 615, 626, 656, 673], "ζ = 1/2": [69, 75, 111, 111, 131, 134, 196, 222, 233, 256, 271, 281, 287, 323, 351, 492, 509, 510, 554, 562, 566, 568, 591, 613, 622, 650, 669]}, "(ζ, ζ, 0)": {"ζ = 0": [0, 0, 0, 121, 129, 148, 190, 226, 229, 250, 292, 310, 322, 322, 329, 494, 513, 527, 543, 556, 556, 572, 583, 615, 628, 663, 675], "ζ = 1/3*": [79, 94, 110, 113, 124, 133, 201, 204, 221, 269, 275, 288, 302, 309, 349, 496, 498, 519, 540, 552, 563, 588, 599, 604, 629, 649, 661], "ζ = 1/2": [69, 75, 111, 111, 131, 134, 196, 222, 233, 256, 271, 281, 287, 323, 351, 492, 509, 510, 554, 562, 566, 568, 591, 613, 622, 650, 669]}, "(0, 0, ζ)": {"ζ = 0": [0, 0, 0, 121, 121, 169, 192, 226, 226, 278, 292, 292, 322, 322, 329, 494, 494, 527, 527, 543, 556, 556, 583, 628, 628, 675, 683], "ζ = 1/4*": [46, 49, 80, 111, 115, 180, 193, 214, 214, 276, 290, 299, 321, 322, 330, 493, 496, 525, 537, 544, 556, 560, 581, 622, 625, 673, 684], "ζ = 1/2": [79, 79, 96, 96, 121, 184, 193, 203, 203, 284, 296, 296, 306, 330, 330, 495, 495, 534, 534, 546, 561, 561, 579, 618, 618, 671, 686]}}, "density_of_states": {"bin_width_cm-1": 40, "percent_of_modes": [0, 5, 10, 6, 4, 7, 8, 8, 7, 0, 0, 0, 11, 8, 12, 6, 7, 0]}, "mean_frequency_cm-1": 368, "mean_frequency_by_element_cm-1": {"La": 119, "Pd": 272, "Sb": 235, "O": 448}, "debye_temperature_of_the_mean_frequency_K": 707, "widest_gap_cm-1": 135, "branch_groups": [{"branches": 15, "range_cm-1": [0, 357], "kinetic_energy_percent": {"O": 46, "La": 20, "Sb": 18, "Pd": 16}}, {"branches": 10, "range_cm-1": [492, 636], "kinetic_energy_percent": {"O": 91}}, {"branches": 2, "range_cm-1": [642, 686], "kinetic_energy_percent": {"O": 94}}], "zero_point_energy_meV_per_atom": 68.5, "vibrational_free_energy_meV_per_atom": {"50 K": 68, "100 K": 67, "200 K": 57, "298 K": 41, "600 K": -44, "1000 K": -213}, "vibrational_entropy_J_per_K_mol_atoms": {"50 K": 1.5, "100 K": 5.1, "200 K": 12.6, "298 K": 19.3, "600 K": 34.1, "1000 K": 46.2}, "isochoric_heat_capacity_J_per_K_mol_atoms": {"50 K": 3.1, "100 K": 7.6, "200 K": 14.6, "298 K": 18.7, "600 K": 23.0, "1000 K": 24.2}, "isochoric_specific_heat_at_298_K_J_per_g_K": 0.363, "mean_on_site_force_constant_N_per_m": {"La": 143, "Pd": 630, "Sb": 564, "O": 218}, "rms_displacement_along_one_axis_at_298_K_Å": {"La": 0.077, "Pd": 0.061, "Sb": 0.063, "O": 0.087}, "rms_displacement_along_one_axis_at_0_K_Å": {"La": 0.035, "Pd": 0.03, "Sb": 0.03, "O": 0.056}, "rms_displacement_by_axis_at_298_K_Å": {"La": {"c": 0.066, "perpendicular to c": 0.082}, "Pd": {"c": 0.069, "perpendicular to c": 0.056}, "Sb": {"c": 0.07, "perpendicular to c": 0.059}, "O": {"c": 0.091, "perpendicular to c": 0.085}}}, "ground_state": {"method": "r²SCAN", "program": "dft", "energy_above_hull_meV_per_atom": 0, "magnetic_order": "none"}, "notes_on_the_results": {"notes": ["The zone's boundary is listed only where a wave doubles the cell. The softest mode there has 49% of its kinetic energy on La, 21% on Sb, 17% on O and 13% on Pd, and moves the atoms mostly perpendicular to c. La moves furthest."]}, "run_times": {"this_property": ["r²SCAN single point, 13 runs (9 atoms, 6×6×6 k-mesh): 15 to 33 s each on 4 vCPUs (AMD EPYC), summing to 5.8 min.", "r²SCAN single point, 34 runs (18 atoms, 108 k-points): 13 to 26 s each on 16 vCPUs (AMD EPYC), summing to 9.8 min.", "r²SCAN DFPT permittivity and Born charges with their ground state (9 atoms, 5×5×5 k-mesh, further k-points of its own for the field's response): 7 s on 16 vCPUs (AMD EPYC).", "phonopy, phonon spectrum and thermal properties from given force constants (9 atoms): 3 s on 4 vCPUs (Intel Xeon).", "phonopy, phonon density of states from given force constants (9 atoms): 2 s on 4 vCPUs (Intel Xeon).", "phonopy, phonon dispersion from given force constants (9 atoms): 1 s on 4 vCPUs (Intel Xeon).", "Together these used 3.0 vCPU-hours."]}}